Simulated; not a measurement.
{"formula": "CaGdPd4In2", "space_group": "P-6m2", "property": "relaxed structure and formation energy", "method": {"name": "r²SCAN", "program": "dft", "known_error": "On alloys and other crystals with few anions or none in our tests, it missed measured formation enthalpies by 0.05 eV per atom and volumes by 1.5% on average. Its competing phases and elements may have used any of our builds. Put on one zero, their energies agreed within 0.13 meV per atom in nine of ten, but about one magnetic run in fifty ended in another state."}, "notes": ["A learned potential took the relaxation's first steps, and DFT finished it. No distortion of lower symmetry was looked for, except any that an order of spins or orbitals brings, so the crystal may be unstable against one.", "The hull is built from a list of measured and predicted phases of these elements, in the same method. Most of those were relaxed by a learned potential and then loosely by DFT, which in a few left the potential's cell as it was.", "In our tests the cohesive energies of 22 transition metals missed by 0.4 eV per atom on average, and a compound carries its elements' errors in proportion.", "The states at the Fermi level are averaged over about 0.1 eV.", "A label such as Pd1 counts that element's sites, in the structure's order.", "Our list of phases has no other structure of this formula, so none was compared.", "r²SCAN can choose the wrong magnetic order in a metal."], "caution": "Some of these results are doubtful; see the notes after them.", "values": {"formation_energy_eV_per_atom": -0.781, "energy_above_hull_meV_per_atom": 12, "cohesive_energy_eV_per_atom": 4.19, "band_gap_eV": 0.0, "states_at_fermi_level_per_eV_per_atom": 0.5, "unenhanced_sommerfeld_coefficient_mJ_per_K2_per_mol_of_atoms": 1.17, "density_g_per_cm3": 8.6, "volume_Å3_per_atom": 20.59, "magnetic_order": "antiferromagnetic", "kind_of_order_is_decided_in_this_method": false, "net_moment_μB_per_formula_unit": 0.0, "dimensions_of_bonding": 3, "is_polar": false, "nearest_neighbours_Å": {"Pd–In": 2.74, "Gd–Pd": 2.94, "Ca–Pd": 3.03}, "neighbours": {"Ca": "8 Pd (2 at 3.03 and 6 at 3.08 Å) and 6 In at 3.47 Å", "Gd": "8 Pd (2 at 2.94 and 6 at 3.04 Å) and 6 In at 3.49 Å", "Pd1": "3 In at 2.77 Å, 4 Pd (1 at 2.95 and 3 at 3.03 Å), 1 Ca at 3.03 Å and 3 Gd at 3.04 Å", "Pd2": "3 In at 2.74 Å, 1 Gd at 2.94 Å, 4 Pd (3 at 3.03 and 1 at 3.12 Å) and 3 Ca at 3.08 Å", "In": "6 Pd (3 at 2.74 and 3 at 2.77 Å), 3 Ca at 3.47 Å and 3 Gd at 3.49 Å"}, "lowest_mixture_of_other_formulas": [{"formula": "GdPd2In", "space_group": "P6_3/mmc", "share_of_atoms": 0.333, "formation_energy_eV_per_atom": -0.837, "structure_is_by_analogy": true}, {"formula": "CaPd3In2", "space_group": "P6mm", "share_of_atoms": 0.25, "formation_energy_eV_per_atom": -0.715, "structure_is_from": "our own calculations"}, {"formula": "CaPdIn", "space_group": "Pnma", "share_of_atoms": 0.25, "formation_energy_eV_per_atom": -0.771, "structure_is_from": "the Materials Project"}, {"formula": "GdPd3", "space_group": "Pm-3m", "share_of_atoms": 0.167, "formation_energy_eV_per_atom": -0.851, "structure_is_from": "the Materials Project"}], "energy_above_that_mixture_meV_per_atom": 12}, "structure": {"cell": {"a": 4.595, "c": 9.007}, "sites": [["Ca", "1a", 0, 0, 0], ["Gd", "1d", "1/3", "2/3", 0.5], ["Pd", "2g", 0, 0, 0.3362], ["Pd", "2h", "1/3", "2/3", 0.1734], ["In", "2i", "2/3", "1/3", 0.2485]], "relaxed_in": "r²SCAN", "before_relaxation": {"source": "a calculated one from the Open Quantum Materials Database", "space_group": "P-6m2", "cell": {"a": 4.629, "c": 9.01}, "sites": [["Ca", "1a", 0, 0, 0], ["Gd", "1d", "1/3", "2/3", 0.5], ["Pd", "2g", 0, 0, 0.3385], ["Pd", "2h", "1/3", "2/3", 0.1709], ["In", "2i", "2/3", "1/3", 0.2489]]}}, "notes_on_the_results": {"notes": ["The formation energy is relative to fcc Ca, ferromagnetic hcp Gd, fcc Pd (ferromagnetic in r²SCAN, unlike the real metal; the moments lower that metal by about 10 meV per Pd atom) and tetragonal In.", "The GdPd₂In in the mixture lies 32 meV per atom below a measured form, which is in space group Fm-3m (COD 1523492).", "The magnetic order is undecided, since the lowest states are too close to rank with confidence."]}, "run_times": {"relaxation_and_ground_state": ["The learned potential PET-OMat, first guess at the structure, which DFT may not use (8 atoms): 7 s on 4 vCPUs (AMD EPYC).", "r²SCAN single point, 5 runs (spin-polarised): from 8 s (8 atoms, 75 k-points) to 30 s (8 atoms, 864 k-points) on 4 vCPUs (AMD EPYC), summing to 99 s.", "r²SCAN single point, 3 runs (16 atoms, spin-polarised): from 12 s (128 k-points, light settings) to 22 s (432 k-points) on 16 vCPUs (AMD EPYC), summing to 48 s.", "r²SCAN relaxation, 2 runs (spin-polarised): 11 s (8 atoms, 256 k-points, 5 steps) and 49 s (16 atoms, 432 k-points, 4 steps) on 16 vCPUs (AMD EPYC).", "r²SCAN single point with band energies (16 atoms, 432 k-points, bands at 153 k-points, spin-polarised): 58 s on 16 vCPUs (AMD EPYC).", "Together these used 51 vCPU-minutes."]}}